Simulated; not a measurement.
{"material": "amorphous Hf₅₈Sr₄₂ oxynitride with 35% N", "nominal_atomic_percent": {"Hf": 24.74, "N": 20.07, "O": 37.28, "Sr": 17.91}, "how_its_cells_were_made": "The learned potential PET-MAD-S 1.6 cooled 6 melts of about 100 atoms (starting temperature 4400 to 4500 K) at 98 to 99 K/ps, with its pressure corrected to DFT's, to 45% of their starting temperature, and then to 300 K in a few ps. VASP, in r²SCAN+rVV10 without spin, then relaxed each glass's atoms and volume at 0 K. Springs kept the hot anions from pairing. So fast a quench leaves more disorder than a real glass has, and the composition may really crystallise or unmix.", "cell": "Number 2 of 6. One cell's values scatter about the glass's.", "atoms_in_the_cell": {"Hf": 24, "N": 20, "O": 36, "Sr": 18}, "structure": {"method": "A learned potential's quench, last relaxed in r²SCAN+rVV10 by our DFT code.", "cubic_cell_side_angstrom": 11.572, "positions_angstrom": {"Hf": [[1.02, 9.24, 5.68], [10.68, 8.82, 7.99], [8.41, 5.8, 8.69], [6.39, 3.11, 0.98], [4.93, 6.82, 8.04], [5.33, 0.65, 9.41], [4.69, 5.68, 1.77], [7.46, 8.33, 2.69], [9.85, 8.13, 11.04], [9.34, 10.47, 5.8], [10.87, 1.64, 0.39], [7.35, 5.91, 0.09], [5.68, 3.89, 9.54], [1.87, 6.71, 7.94], [10.24, 0.08, 9.33], [3.2, 5.43, 10.51], [10.55, 1.9, 3.65], [8.54, 2.71, 9.45], [10.27, 10.02, 2.59], [2.5, 6.09, 4.79], [7.07, 1.33, 6.87], [7.38, 9.18, 8.99], [11.04, 5.08, 10.27], [0.38, 0.74, 6.32]], "N": [[6.21, 7.02, 1.53], [0.21, 0.41, 10.62], [6.64, 2.3, 8.65], [10.63, 8.67, 5.91], [7.63, 7.42, 10.16], [3.64, 3.93, 9.22], [9.2, 1.45, 10.85], [9.56, 9.79, 9.84], [10.16, 0.69, 5.29], [7.62, 4.39, 10.28], [3.59, 7.16, 9.55], [6.41, 10.66, 10.04], [9.87, 4.27, 8.9], [8.81, 9.8, 3.89], [1.19, 8.56, 7.71], [10.31, 0.4, 2.07], [5.28, 4.98, 11.43], [5.94, 8.5, 7.69], [3.51, 6.34, 6.7], [11.07, 10.9, 7.57]], "O": [[0.44, 9.54, 3.42], [6.25, 8.69, 4.22], [6.62, 2.34, 5.27], [1.83, 11.08, 5.71], [3.06, 4.17, 4.59], [3.52, 0.17, 10.05], [5.51, 2.1, 11.0], [9.69, 3.64, 4.31], [0.8, 5.97, 3.54], [8.73, 5.73, 6.72], [0.14, 8.3, 11.56], [0.92, 5.59, 6.48], [10.25, 7.04, 9.14], [6.35, 9.87, 1.71], [1.27, 5.66, 9.63], [6.53, 1.43, 1.94], [0.18, 3.44, 11.1], [8.66, 9.2, 7.42], [0.81, 1.88, 4.42], [5.38, 3.98, 2.55], [9.73, 6.02, 0.03], [3.0, 1.75, 2.0], [5.22, 0.52, 7.37], [2.46, 8.24, 4.85], [7.42, 11.1, 6.08], [9.07, 1.45, 7.9], [8.47, 6.71, 3.58], [4.34, 11.27, 3.93], [0.91, 2.25, 7.49], [2.74, 5.62, 0.92], [3.14, 9.53, 0.97], [11.14, 2.99, 2.01], [7.87, 4.36, 1.52], [9.12, 8.89, 1.26], [6.32, 5.37, 8.17], [3.67, 6.61, 3.22]], "Sr": [[4.42, 0.23, 0.95], [10.56, 3.67, 6.68], [10.52, 6.44, 5.07], [1.77, 9.89, 10.42], [4.57, 10.13, 6.21], [7.57, 7.76, 5.86], [4.26, 8.97, 3.1], [1.79, 3.74, 2.44], [1.54, 7.7, 1.87], [7.93, 11.19, 0.41], [1.95, 11.56, 3.22], [1.92, 2.05, 9.82], [10.06, 5.09, 2.24], [5.14, 8.68, 11.31], [4.47, 2.2, 3.93], [7.41, 4.43, 4.21], [6.8, 11.39, 3.73], [2.83, 3.65, 6.89]]}}, "density": {"method": "The volume that VASP's r²SCAN+rVV10 gave after the learned potential's quench.", "known_error": "It was 4% from the measured density (root mean square) in 45 oxide glasses and dense films.", "g_per_cm3": 7.2}, "thermal_conductivity": {"method": "Calculated by the harmonic theory of Allen and Feldman, in r²SCAN+rVV10 without spin, by our plane-wave PAW DFT code. That relaxed the cell's atoms again at its volume, to 0.003 eV/Å, and found its force constants by perturbation theory, at 500 eV and Γ. They were interpolated to 4×4×4 wavevectors, with the long-ranged forces of the Born charges. A mode's diffusivity sums its couplings to the others by the heat flux, and we gave that sum's delta function a Gaussian's standard deviation of 0.89 meV, which is four spacings of the lower half of the modes. The modes have Bose–Einstein statistics, and the structure is frozen at every temperature. Anharmonicity, the long free paths of sound waves, any electrons' heat and a film's interfaces are left out.", "known_error": "It usually reads low, and it failed its check on films. For about 55 bulk oxide glasses at room temperature, it gave a median 0.8 of the measured value, and 0.65 to 1.1 for eight in ten. About a quarter of those were measured as diffusivities, which we multiplied by our own heat capacities. For 19 oxide and nitride films the median was 0.8 too, but that range was 0.5 to 1.6, and it predicted the changes between one laboratory's films no better than assuming none. In–Zn and In–Ga–Zn oxides read 0.45 to 0.75, and no oxide of Hf or Zr could be checked. Other temperatures are nearly unchecked, and the cold values can be much lower still, as Si₃N₄'s was at 100 K.", "cautions": ["Some of these results are doubtful; see the notes after them."], "at_300_k_w_per_m_k": 0.676, "along_x_y_and_z_at_300_k_w_per_m_k": [0.635, 0.688, 0.705], "by_temperature_w_per_m_k": {"100 K": 0.403, "150 K": 0.511, "200 K": 0.586, "250 K": 0.639, "300 K": 0.676, "400 K": 0.722, "500 K": 0.748, "600 K": 0.764}, "notes_on_the_results": {"cautions": ["In this cell, the Bragg reflections are near or over our limit for a glass, so there may be some crystalline order."]}}, "dielectric_response": {"method": "Perturbation theory in r²SCAN+rVV10 by our DFT code, on a shifted 2×2×2 mesh, with the ions' part from the harmonic modes at Γ. One soft mode can dominate that part in a cell.", "known_error": "These weren't themselves checked against measurements. In 356 oxide cells both constants were a median 2% above those of a method in VASP, whose static constant erred by about 25% against measured oxides. That one was 1.6 to 1.8 times too high for five of nine films with much La or Zr, and only 0.4 to 0.6 of the four highest measured constants, those of Nb₂O₅, SrTa₂O₆, LaLuO₃ and a bismuth borate.", "electronic_dielectric_constant": 4.45, "static_dielectric_constant": 18.7, "mean_born_charges_e": {"Hf": 4.16, "N": -2.92, "O": -2.43, "Sr": 2.57}}, "run_times": ["r²SCAN+rVV10 relaxation, perturbation theory with a field and Allen–Feldman sums in our DFT code (98 atoms): 961 s on 16 vCPUs (AMD EPYC)."]}